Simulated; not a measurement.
{"formula": "AcIn(PO4)2", "space_group": "P-3", "property": "band gap", "method": {"name": "HSE06, without phonons or spin–orbit coupling, but for the values that name the coupling", "program": "dft"}, "notes": ["HSE06's band edges were sought on its k-mesh, at points where the ground state's bands lie at or near their edges, and where its own levels pointed to a narrower gap. So a place that symmetry doesn't fix is usually taken from those bands, and is only rough.", "The change that spin–orbit coupling makes to the gap is from HSE06 made self-consistent with it.", "Coordinates of k are in the reciprocal axes of the conventional cell."], "structure": {"cell": {"a": 5.003, "c": 7.397}, "sites": [["In", "1a", 0, 0, 0], ["Ac", "1b", 0, 0, 0.5], ["P", "2d", "1/3", "2/3", 0.2558], ["O", "2d", "1/3", "2/3", 0.4636], ["O", "6g", 0.0784, 0.3466, 0.1938]], "relaxed_in": "r²SCAN", "starting_structure": "a calculated one from the Alexandria database"}, "values": {"band_gap_eV": 6.28, "gap_type": "indirect", "valence_top_at": "A", "conduction_bottom_at": "Γ", "least_direct_gap_eV": 6.57, "least_direct_gap_at": "near k = (0.01, 0, 0.07)", "band_gap_with_spin_orbit_eV": 6.24, "least_direct_gap_with_spin_orbit_eV": 6.53}, "ground_state": {"method": "r²SCAN", "program": "dft", "energy_above_hull_meV_per_atom": 30, "band_gap_eV": 5.17, "band_gap_with_spin_orbit_eV": 5.14, "magnetic_order": "none"}, "notes_on_the_results": {"on_the_method": {"known_error": "In our tests on 19 crystals other than halides to which it gave over 6 eV, HSE06 missed the measured gap, mostly an edge of absorption, by 0.65 eV on average, and was usually too narrow."}}, "run_times": {"this_property": ["HSE06 single point with band energies, 2 runs (12 atoms): 19 s (24 k-points, bands at 1 k-point) and 32 s (36 k-points, bands at 3 k-points) on 16 vCPUs (Intel Xeon).", "HSE06+SOC single point with band energies (12 atoms, 24 k-points, bands at 1 k-point): 2.1 min on 32 vCPUs (Intel Xeon).", "Together these used 81 vCPU-minutes."]}}